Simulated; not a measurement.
{"formula": "Ti5NbO12", "space_group": "C2/m", "property": "electric field gradients and quadrupole couplings", "method": {"name": "r²SCAN+U (U = 1.4 eV on Ti)", "program": "dft", "known_error": "In our tests on 74 crystals, none a known magnet or with a U, 83 quadrupole couplings lay typically 10% from the measured ones, but small ones can be far off, and in four salts with nearly degenerate d orbitals Fe's Mössbauer splittings were mostly 1.6 to 3 times too large."}, "notes": ["The gradients are for atoms at rest. Vzz is the tensor's principal value of largest size. A coupling is the size of eQVzz/h, for the isotope's tabulated quadrupole moment Q (Stone, IAEA, INDC(NDS)-0833, 2021). A site's number counts its element's sites in the structure's order.", "The gradients are those of the magnetic state, whose order, uneven filling of the orbitals or slight distortion can give a site a gradient or an asymmetry that the structure's symmetry forbids. Where it makes a site's atoms differ, the largest is given. An NQR line leaves out the hyperfine field of that order, which would split it.", "The remaining notes are on the crystal's structure and ground state.", "r²SCAN+U can choose the wrong magnetic order, or give one to a crystal that really has none."], "caution": "Some of these results are doubtful; see the notes after them.", "structure": {"cell": {"a": 8.862, "b": 6.575, "c": 7.19, "beta": 112.95}, "sites": [["Ti", "2a", 0, 0, 0], ["Ti", "4i", 0.3374, 0, 0.3284], ["Ti", "4i", 0.3376, 0, 0.8375], ["Nb", "2c", 0, 0, 0.5], ["O", "4g", 0, 0.3057, 0], ["O", "4i", 0.102, 0, 0.2952], ["O", "4i", 0.2306, 0, 0.0346], ["O", "4i", 0.434, 0, 0.6285], ["O", "8j", 0.168, 0.196, 0.6678]], "relaxed_in": "r²SCAN+U (U = 1.4 eV on Ti)", "starting_structure": "a calculated one from the Materials Project"}, "values": {"sites": {"Ti1": {"Vzz_1e21_V_per_m2": -2.2, "asymmetry": 0.59, "isotope": "49Ti", "quadrupole_coupling_size_MHz": 13.1, "highest_NQR_line_MHz": 2.71}, "Ti2": {"Vzz_1e21_V_per_m2": -1.39, "asymmetry": 0.39, "isotope": "49Ti", "quadrupole_coupling_size_MHz": 8.31, "highest_NQR_line_MHz": 1.75}, "Ti3": {"Vzz_1e21_V_per_m2": -1.09, "asymmetry": 0.23, "isotope": "49Ti", "quadrupole_coupling_size_MHz": 6.49, "highest_NQR_line_MHz": 1.38}, "Nb": {"Vzz_1e21_V_per_m2": -4.6, "asymmetry": 0.72, "Vzz_axis": "at 41° to its shortest bond (to O)", "isotope": "93Nb", "quadrupole_coupling_size_MHz": 35.6, "highest_NQR_line_MHz": 5.67}, "O1": {"Vzz_1e21_V_per_m2": -2.85, "asymmetry": 0.9, "isotope": "17O", "quadrupole_coupling_size_MHz": 1.77, "highest_NQR_line_MHz": 0.475}, "O2": {"Vzz_1e21_V_per_m2": -2.3, "asymmetry": 0.59, "isotope": "17O", "quadrupole_coupling_size_MHz": 1.42, "highest_NQR_line_MHz": 0.403}, "O3": {"Vzz_1e21_V_per_m2": -2.66, "asymmetry": 0.88, "isotope": "17O", "quadrupole_coupling_size_MHz": 1.65, "highest_NQR_line_MHz": 0.445}, "O4": {"Vzz_1e21_V_per_m2": -2.6, "asymmetry": 0.92, "isotope": "17O", "quadrupole_coupling_size_MHz": 1.61, "highest_NQR_line_MHz": 0.431}, "O5": {"Vzz_1e21_V_per_m2": 2.8, "asymmetry": 0.76, "isotope": "17O", "quadrupole_coupling_size_MHz": 1.73, "highest_NQR_line_MHz": 0.477}}}, "ground_state": {"method": "r²SCAN+U", "program": "dft", "energy_above_hull_meV_per_atom": 13, "magnetic_order": "ferromagnetic"}, "notes_on_the_results": {"notes": ["By Löwdin's projections, Nb's d orbitals hold 3.02 electrons, and dxy + dx²−y² − (dxz + dyz)/2 − dz² is +0.05, with z along the axis of Vzz. These counts move charge from anions to cations, so they compare only between sites with like neighbours, and to about 0.03 electron. A positive imbalance makes Vzz more positive, but uneven p orbitals, which aren't counted, often outweigh it.", "At Ti1, Ti2, Ti3, O1, O2, O3, O4 and O5, a coarser mesh of k-points may change the gradient by up to a quarter, or by 0.04 × 10²¹ V/m² where it is small.", "Where the asymmetry is near 1, Vzz's sign and axis say little.", "The remaining notes are on the crystal's structure and ground state.", "The electrons with a U may settle in several states, and this is the lowest that a search found in this cell.", "The ground state's Fermi level lies about 0.3 eV above a gap of about 2.3 eV, with 1 electron between them for every 18 atoms.", "The crystal comes out as a metal with its U, which suits insulators: a U favours moments, and an order of charges or orbitals that would open a gap can be missed."]}, "run_times": {"this_property": ["r²SCAN+U single point with electric field gradients, 2 runs (18 atoms, spin-polarised): 58 s (432 k-points) and 2.2 min (980 k-points) on 16 vCPUs (AMD EPYC).", "r²SCAN+U single point (18 atoms, 432 k-points, spin-polarised): 65 s on 16 vCPUs (AMD EPYC).", "Together these used 68 vCPU-minutes."]}}